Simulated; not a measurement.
{"formula": "Y3Sb2As", "space_group": "I4/mmm", "property": "plasma frequency and Fermi velocity", "method": {"name": "r²SCAN+rVV10", "program": "The DFT code and BoltzTraP2 26.3.1", "known_error": "In our tests on 28 metals, its plasma frequencies missed the measured ones by 13% in the median and were mostly too high, most of all in the magnets Fe and FeSn, at 1.7 and 2.6 times the measured."}, "notes": ["BoltzTraP2 interpolated the bands from 264 irreducible k-points. The sums over the Fermi surface are at 300 K, without spin–orbit coupling. The plasma frequency is Drude's, unscreened. All electrons are taken to have one mean free path λ, which isn't calculated. Correlations that make electrons heavier are left out."], "values": {"plasma_frequency_eV": 1.87, "rms_fermi_velocity_1e5_m_per_s": 5.9, "resistivity_times_mean_free_path_1e-16_ohm_m2": 85.1, "lowest_plasma_frequency_eV": 1.8, "highest_plasma_frequency_eV": 2.0, "resistivity_times_mean_free_path_along_best_axis_1e-16_ohm_m2": 74.6, "resistivity_times_mean_free_path_along_worst_axis_1e-16_ohm_m2": 91.5}, "structure": {"cell": {"a": 4.291, "c": 18.162}, "sites": [["Y", "2a", 0, 0, 0], ["Y", "4e", 0, 0, 0.3405], ["Sb", "4e", 0, 0, 0.168], ["As", "2b", 0, 0, 0.5]], "relaxed_in": "r²SCAN+rVV10", "starting_structure": "a calculated one from the Alexandria database"}, "ground_state": {"method": "r²SCAN+rVV10", "program": "dft", "energy_above_hull_meV_per_atom": 34, "magnetic_order": "none"}, "notes_on_the_results": {"notes": ["The plasma frequency is 1.80 eV in the ab plane and 2.00 along c, with a root mean square of 1.87. On their own k-mesh, these sums have 0.11 states per eV and atom at the Fermi level.", "The resistivity times λ is 91.5 × 10⁻¹⁶ Ω m² in the ab plane and 74.6 along c, with a harmonic mean of 85.1."]}, "run_times": {"this_property": ["r²SCAN+rVV10 single point with band energies, 2 runs (6 atoms, 243 k-points): 13 s (bands at 60 k-points) and 13 s (bands at 108 k-points) on 4 vCPUs (Intel Xeon).", "r²SCAN+rVV10 single point with band energies, 3 runs (6 atoms, 243 k-points): from 6 s (bands at 264 k-points) to 9 s (bands at 320 k-points) on 16 vCPUs, summing to 21 s.", "BoltzTraP2, band interpolation and Boltzmann transport, 3 runs (6 atoms, 5 bands): from 4 s (108 irreducible k-points) to 5 s (60 irreducible k-points) on 4 vCPUs (AMD EPYC), summing to 13 s.", "Together these used 8.2 vCPU-minutes."]}}